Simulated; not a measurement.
{"formula": "Sm2MgIrO6", "space_group": "P2_1/c", "property": "infrared spectrum", "method": {"name": "PBEsol+U (U = 2.5 eV on Ir), from the harmonic vibrations at Γ and the Born charges", "program": "our DFT code", "known_error": "In our tests of r²SCAN on 200 measured infrared and Raman lines of 41 crystals, half of the frequencies were within 1.6% and nine in ten within 7%, soft ones worst, but no intensity was compared with a measurement; none of those tests used our PAW files with 4f in the core or was on a magnet or was in PBEsol+U."}, "notes": ["By symmetry, the optical modes are 12Ag + 12Bg, seen in Raman spectra alone; and 17Au + 16Bu, seen in infrared spectra alone.", "Only a few kinds of bond are examined in naming a mode's motion, so it may also stretch others.", "The lines are at their harmonic, transverse frequencies. Stability away from Γ wasn't calculated. Intensities are areas, averaged over directions and for a mole of the formula as it's written. A relative one has the largest as 100, and is null where symmetry forbids the line. Brackets give the direction of the field that is absorbed. Only the main shares of the kinetic energy are given.", "The values leave out spin–orbit coupling.", "The remaining notes are on the crystal's structure and ground state.", "Sm is calculated as trivalent, with its 4f electrons held in the core, so their moment and levels are left out. Its PAW file is pslibrary's, regenerated with an added f projector that was set by agreement with VASP.", "Sm's empty 4f level may really lie below the conduction band, and narrow the gap.", "The ground state's values with spin–orbit coupling are our DFT code's without it, plus the changes that VASP finds in r²SCAN, since our DFT code can't add it with our PAW files that hold 4f electrons in the core.", "The magnetic orders were compared without spin–orbit coupling, which is strong on Ir, and can change which is lowest.", "r²SCAN can choose the wrong magnetic order, or give one to a crystal that really has none."], "caution": "Some of these results are doubtful; see the notes after them.", "values": {"infrared_active_lines": 33, "strongest_line_cm-1": 597, "its_intensity_km_per_mol": 993, "total_intensity_km_per_mol": 7797, "highest_polar_longitudinal_frequency_cm-1": 668, "lines": [{"frequency_cm-1": 76, "symmetry": "Au (∥ b)", "relative_intensity": 0, "raman_active": false, "kinetic_energy": "Sm 68%, Ir 20%"}, {"frequency_cm-1": 99, "symmetry": "Bg", "relative_intensity": null, "raman_active": true, "kinetic_energy": "Sm 96%"}, {"frequency_cm-1": 101, "symmetry": "Ag", "relative_intensity": null, "raman_active": true, "kinetic_energy": "Sm 94%"}, {"frequency_cm-1": 116, "symmetry": "Au (∥ b)", "relative_intensity": 0, "raman_active": false, "kinetic_energy": "Sm 83%"}, {"frequency_cm-1": 121, "symmetry": "Bu (⊥ b)", "relative_intensity": 3, "raman_active": false, "kinetic_energy": "Ir 49%, Sm 41%"}, {"frequency_cm-1": 130, "symmetry": "Ag", "relative_intensity": null, "raman_active": true, "kinetic_energy": "Sm 96%"}, {"frequency_cm-1": 131, "symmetry": "Bg", "relative_intensity": null, "raman_active": true, "kinetic_energy": "Sm 77%, O 23%"}, {"frequency_cm-1": 136, "symmetry": "Ag", "relative_intensity": null, "raman_active": true, "kinetic_energy": "Sm 92%"}, {"frequency_cm-1": 141, "symmetry": "Au (∥ b)", "relative_intensity": 2, "raman_active": false, "kinetic_energy": "Ir 51%, Sm 32%"}, {"frequency_cm-1": 144, "symmetry": "Bu (⊥ b)", "relative_intensity": 18, "raman_active": false, "kinetic_energy": "Ir 51%, Sm 37%"}, {"frequency_cm-1": 148, "symmetry": "Bu (⊥ b)", "relative_intensity": 20, "raman_active": false, "kinetic_energy": "Sm 53%, Ir 36%"}, {"frequency_cm-1": 153, "symmetry": "Au (∥ b)", "relative_intensity": 0, "raman_active": false, "kinetic_energy": "Ir 86%"}, {"frequency_cm-1": 157, "symmetry": "Bu (⊥ b)", "relative_intensity": 19, "raman_active": false, "kinetic_energy": "Sm 55%, Ir 24%, O 15%"}, {"frequency_cm-1": 162, "symmetry": "Bg", "relative_intensity": null, "raman_active": true, "kinetic_energy": "Sm 98%"}, {"frequency_cm-1": 172, "symmetry": "Au (∥ b)", "relative_intensity": 20, "raman_active": false, "kinetic_energy": "Sm 50%, Ir 41%"}, {"frequency_cm-1": 237, "symmetry": "Bg", "relative_intensity": null, "raman_active": true, "kinetic_energy": "O 86%"}, {"frequency_cm-1": 246, "symmetry": "Ag", "relative_intensity": null, "raman_active": true, "kinetic_energy": "O 91%"}, {"frequency_cm-1": 264, "symmetry": "Ag", "relative_intensity": null, "raman_active": true, "kinetic_energy": "O 96%"}, {"frequency_cm-1": 264, "symmetry": "Au (∥ b)", "relative_intensity": 0, "raman_active": false, "kinetic_energy": "O 87%"}, {"frequency_cm-1": 279, "symmetry": "Bg", "relative_intensity": null, "raman_active": true, "kinetic_energy": "O 99%"}, {"frequency_cm-1": 289, "symmetry": "Bu (⊥ b)", "relative_intensity": 38, "raman_active": false, "kinetic_energy": "O 84%"}, {"frequency_cm-1": 293, "symmetry": "Au (∥ b)", "relative_intensity": 33, "raman_active": false, "kinetic_energy": "O 50%, Mg 46%"}, {"frequency_cm-1": 304, "symmetry": "Ag", "relative_intensity": null, "raman_active": true, "kinetic_energy": "O 99%"}, {"frequency_cm-1": 306, "symmetry": "Bu (⊥ b)", "relative_intensity": 34, "raman_active": false, "kinetic_energy": "O 83%, Ir 16%"}, {"frequency_cm-1": 307, "symmetry": "Au (∥ b)", "relative_intensity": 1, "raman_active": false, "kinetic_energy": "O 70%, Mg 28%"}, {"frequency_cm-1": 314, "symmetry": "Bu (⊥ b)", "relative_intensity": 4, "raman_active": false, "kinetic_energy": "Mg 80%", "motion": "stretches Mg–O"}, {"frequency_cm-1": 329, "symmetry": "Bg", "relative_intensity": null, "raman_active": true, "kinetic_energy": "O 96%"}, {"frequency_cm-1": 332, "symmetry": "Bu (⊥ b)", "relative_intensity": 13, "raman_active": false, "kinetic_energy": "O 54%, Mg 38%"}, {"frequency_cm-1": 334, "symmetry": "Au (∥ b)", "relative_intensity": 9, "raman_active": false, "kinetic_energy": "Mg 45%, O 40%"}, {"frequency_cm-1": 352, "symmetry": "Bu (⊥ b)", "relative_intensity": 27, "raman_active": false, "kinetic_energy": "Mg 65%, O 30%"}, {"frequency_cm-1": 354, "symmetry": "Au (∥ b)", "relative_intensity": 4, "raman_active": false, "kinetic_energy": "Mg 58%, O 31%"}, {"frequency_cm-1": 373, "symmetry": "Ag", "relative_intensity": null, "raman_active": true, "kinetic_energy": "O 97%"}, {"frequency_cm-1": 383, "symmetry": "Au (∥ b)", "relative_intensity": 84, "raman_active": false, "kinetic_energy": "Mg 49%, O 48%"}, {"frequency_cm-1": 390, "symmetry": "Bg", "relative_intensity": null, "raman_active": true, "kinetic_energy": "O 93%"}, {"frequency_cm-1": 395, "symmetry": "Au (∥ b)", "relative_intensity": 10, "raman_active": false, "kinetic_energy": "O 79%, Mg 16%"}, {"frequency_cm-1": 398, "symmetry": "Ag", "relative_intensity": null, "raman_active": true, "kinetic_energy": "O 99%"}, {"frequency_cm-1": 405, "symmetry": "Bu (⊥ b)", "relative_intensity": 8, "raman_active": false, "kinetic_energy": "Mg 67%, O 27%", "motion": "stretches Mg–O"}, {"frequency_cm-1": 415, "symmetry": "Bu (⊥ b)", "relative_intensity": 58, "raman_active": false, "kinetic_energy": "O 86%"}, {"frequency_cm-1": 419, "symmetry": "Ag", "relative_intensity": null, "raman_active": true, "kinetic_energy": "O 99%"}, {"frequency_cm-1": 422, "symmetry": "Bg", "relative_intensity": null, "raman_active": true, "kinetic_energy": "O 98%"}, {"frequency_cm-1": 443, "symmetry": "Bu (⊥ b)", "relative_intensity": 95, "raman_active": false, "kinetic_energy": "O 82%"}, {"frequency_cm-1": 445, "symmetry": "Au (∥ b)", "relative_intensity": 8, "raman_active": false, "kinetic_energy": "O 91%"}, {"frequency_cm-1": 463, "symmetry": "Bg", "relative_intensity": null, "raman_active": true, "kinetic_energy": "O 100%"}, {"frequency_cm-1": 477, "symmetry": "Bu (⊥ b)", "relative_intensity": 1, "raman_active": false, "kinetic_energy": "O 98%"}, {"frequency_cm-1": 483, "symmetry": "Au (∥ b)", "relative_intensity": 1, "raman_active": false, "kinetic_energy": "O 75%, Mg 24%", "motion": "stretches Mg–O"}, {"frequency_cm-1": 556, "symmetry": "Bu (⊥ b)", "relative_intensity": 5, "raman_active": false, "kinetic_energy": "O 91%", "motion": "stretches Ir–O"}, {"frequency_cm-1": 564, "symmetry": "Au (∥ b)", "relative_intensity": 98, "raman_active": false, "kinetic_energy": "O 89%", "motion": "stretches Ir–O and Mg–O"}, {"frequency_cm-1": 568, "symmetry": "Ag", "relative_intensity": null, "raman_active": true, "kinetic_energy": "O 100%", "motion": "stretches Ir–O"}, {"frequency_cm-1": 575, "symmetry": "Au (∥ b)", "relative_intensity": 5, "raman_active": false, "kinetic_energy": "O 91%", "motion": "stretches Ir–O"}, {"frequency_cm-1": 575, "symmetry": "Bu (⊥ b)", "relative_intensity": 58, "raman_active": false, "kinetic_energy": "O 91%", "motion": "stretches Ir–O and Mg–O"}, {"frequency_cm-1": 578, "symmetry": "Bg", "relative_intensity": null, "raman_active": true, "kinetic_energy": "O 100%", "motion": "stretches Ir–O"}, {"frequency_cm-1": 589, "symmetry": "Ag", "relative_intensity": null, "raman_active": true, "kinetic_energy": "O 100%", "motion": "stretches Ir–O"}, {"frequency_cm-1": 597, "symmetry": "Bu (⊥ b)", "relative_intensity": 100, "raman_active": false, "kinetic_energy": "O 91%", "motion": "stretches Ir–O and Mg–O"}, {"frequency_cm-1": 616, "symmetry": "Au (∥ b)", "relative_intensity": 6, "raman_active": false, "kinetic_energy": "O 91%", "motion": "stretches Ir–O"}, {"frequency_cm-1": 634, "symmetry": "Bg", "relative_intensity": null, "raman_active": true, "kinetic_energy": "O 100%", "motion": "stretches Ir–O"}, {"frequency_cm-1": 658, "symmetry": "Bg", "relative_intensity": null, "raman_active": true, "kinetic_energy": "O 100%", "motion": "stretches Ir–O and Mg–O"}, {"frequency_cm-1": 685, "symmetry": "Ag", "relative_intensity": null, "raman_active": true, "kinetic_energy": "O 100%", "motion": "stretches Ir–O"}]}, "structure": {"cell": {"a": 5.386, "b": 5.723, "c": 9.399, "beta": 125.06}, "sites": [["Sm", "4e", 0.27, 0.0689, 0.748], ["Mg", "2a", 0, 0, 0], ["Ir", "2d", 0.5, 0, 0.5], ["O", "4e", 0.1487, 0.0311, 0.2528], ["O", "4e", 0.2473, 0.7011, 0.0547], ["O", "4e", 0.3659, 0.2044, 0.053]], "relaxed_in": "r²SCAN", "starting_structure": "a calculated one from the Materials Project"}, "ground_state": {"method": "r²SCAN", "program": "our DFT code", "energy_above_hull_meV_per_atom": 0, "magnetic_order_without_4f_moments": "antiferromagnetic"}, "notes_on_the_results": {"notes": ["In r²SCAN the gap is under 0.3 eV, so the crystal was relaxed again in PBEsol+U, with a U of 2.5 eV on Ir. These results are for that crystal, and the structure that is given is the one from which it began. The new cell is 1.0% smaller, and its gap on the k-mesh is 0.57 eV.", "The second strongest line, at 564 cm⁻¹, is 98% as strong as the strongest, so a small error could make them change places.", "The Born charges, as means over directions and each element's atoms, are 4.07 for Sm, 2.51 for Mg, 3.12 for Ir and −2.30 for O. A line's dipole needn't follow from the mean Born charges, since their principal values run from 1.54 to 4.08 for Ir and from −3.51 to −1.67 for O.", "The remaining notes are on the crystal's structure and ground state.", "The ground state's band edges weren't searched for again with spin–orbit coupling, so its gap with that may be too wide.", "Without a U, the gap in r²SCAN of a compound with moments on an open d shell can be several times too narrow.", "Spin–orbit coupling takes the ground state's largest spin moment from 0.45 to 0.28 μB, as VASP has it in r²SCAN."]}, "run_times": {"this_property": ["Our DFT code, PBEsol+U single point, 4 runs (40 atoms, spin-polarised): from 17 s (24 k-points) to 37 s (96 k-points) on 16 vCPUs (AMD EPYC), summing to 1.7 min.", "Our DFT code, PBEsol+U search for the lowest filling of the orbitals (40 atoms, 9 k-points, spin-polarised, light settings): 3.5 min on 4 vCPUs (AMD EPYC).", "Our DFT code, PBEsol+U relaxation (40 atoms, 45 k-points, spin-polarised, 6 steps): 72 s on 16 vCPUs (AMD EPYC).", "Our DFT code, PBEsol+U single point with band energies, 3 runs (40 atoms, 96 k-points, spin-polarised): from 44 s (bands at 33 k-points) to 2.7 min (bands at 115 k-points) on 16 vCPUs, summing to 4.3 min.", "Our DFT code, PBEsol+U DFPT Γ-point phonons, permittivity and Born charges with their ground state (40 atoms, 96 k-points, 384-point k-mesh for the field's response in a reduced basis, spin-polarised): 3.2 h on 32 vCPUs (Intel Xeon).", "Together these used 105 vCPU-hours."]}}